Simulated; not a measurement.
{"formula": "Rb5PSe4F2", "space_group": "Amm2", "property": "relaxed structure and formation energy", "method": {"name": "r²SCAN+rVV10", "program": "dft"}, "notes": ["A learned potential took the relaxation's first steps, and DFT finished it. No distortion of lower symmetry was looked for, except any that an order of spins or orbitals brings, so the crystal may be unstable against one.", "The hull is built from a list of measured and predicted phases of these elements, in the same method. Most of those were relaxed by a learned potential and then loosely by DFT, which in a few left the potential's cell as it was.", "A label such as Rb1 counts that element's sites, in the structure's order.", "Our list of phases has no other structure of this formula, so none was compared.", "The gap in r²SCAN+rVV10 is typically 20 to 30% too narrow, by our tests."], "values": {"formation_energy_eV_per_atom": -1.591, "energy_above_hull_meV_per_atom": 84, "cohesive_energy_eV_per_atom": 3.28, "band_gap_eV": 1.99, "gap_is_direct": true, "least_direct_gap_eV": 1.99, "density_g_per_cm3": 3.43, "volume_Å3_per_atom": 32.77, "magnetic_order": "none", "dimensions_of_bonding": 3, "is_polar": true, "nearest_neighbours_Å": {"P–Se": 2.2, "Rb–F": 2.66}, "neighbours": {"Rb1": "2 F at 2.66 Å (145° apart) and 2 Se at 3.36 Å [RbF₂Se₂, with angles of 96, 101 and 145°]", "Rb2": "2 F at 2.73 and 2.79 Å (89° apart), 4 Se at 3.31 to 3.82 Å and 3 Rb (1 at 3.78 and 2 at 3.88 Å)", "P": "4 Se (2 at 2.20 and 2 at 2.22 Å)", "Se1": "1 P at 2.22 Å and 5 Rb (1 at 3.36, 2 at 3.60 and 2 at 3.82 Å)", "Se2": "1 P at 2.20 Å and 4 Rb (2 at 3.31 and 2 at 3.48 Å)", "F": "5 Rb (1 at 2.66, 2 at 2.73 and 2 at 2.79 Å)"}, "lowest_mixture_of_other_formulas": [{"formula": "Rb3PSe4", "space_group": "Pnma", "share_of_atoms": 0.667, "formation_energy_eV_per_atom": -1.056, "structure_is_from": "Alexandria"}, {"formula": "RbF", "space_group": "Fm-3m", "share_of_atoms": 0.333, "formation_energy_eV_per_atom": -2.916, "structure_is_from": "the Materials Project"}], "energy_above_that_mixture_meV_per_atom": 84}, "structure": {"cell": {"a": 8.61, "b": 12.197, "c": 7.489}, "sites": [["Rb", "2a", 0, 0, 0], ["Rb", "8f", 0.2197, 0.2082, 0.3689], ["P", "2b", 0.5, 0, 0.8724], ["Se", "4c", 0.2901, 0, 0.7003], ["Se", "4e", 0.5, 0.1435, 0.0509], ["F", "4d", 0, 0.2085, 0.1058]], "relaxed_in": "r²SCAN+rVV10", "before_relaxation": {"source": "a calculated one from the Alexandria database", "space_group": "Amm2", "cell": {"a": 8.834, "b": 12.518, "c": 7.655}, "sites": [["Rb", "2a", 0, 0, 0], ["Rb", "8f", 0.2223, 0.209, 0.3809], ["P", "2b", 0.5, 0, 0.8799], ["Se", "4c", 0.2927, 0, 0.7116], ["Se", "4e", 0.5, 0.1413, 0.0573], ["F", "4d", 0, 0.2044, 0.1209]]}}, "notes_on_the_results": {"notes": ["The formation energy is relative to bcc Rb, black P (measured enthalpies usually start from red P or else from white P, which lies higher), trigonal Se and F₂ molecules.", "No moments survive from a start with parallel spins.", "The band gap is direct, at the zone-boundary point k = (0, 1, 0). The valence bands are as high at the zone-boundary point k = (0.5, 1, 0), to within 0.01 eV. Here k is in the reciprocal axes of the conventional cell."], "on_the_method": {"known_error": "On compounds with a large volume per atom in our tests, it missed measured formation enthalpies by 0.06 eV per atom and volumes by 1.7% on average. Its competing phases and elements may have used any of our builds. Put on one zero, their energies agreed within 0.13 meV per atom in nine of ten, but about one magnetic run in fifty ended in another state."}}, "run_times": {"relaxation_and_ground_state": ["The learned potential PET-MAD, first guess at the structure, which DFT may not use (12 atoms): 10 s on 4 vCPUs (AMD EPYC).", "r²SCAN+rVV10 single point, 2 runs (12 atoms): 35 s (90 k-points) and 37 s (36 k-points, spin-polarised) on 4 vCPUs (Intel Xeon).", "r²SCAN+rVV10 relaxation (12 atoms, 36 k-points, 6 steps): 13 s on 16 vCPUs (Intel Xeon).", "r²SCAN+rVV10 single point with band energies (12 atoms, 36 k-points, bands at 45 k-points): 11 s on 16 vCPUs (Intel Xeon).", "r²SCAN+rVV10 single point with band energies (12 atoms, 36 k-points, bands at 8 k-points): 23 s on 4 vCPUs (Intel Xeon).", "Together these used 13 vCPU-minutes."]}}